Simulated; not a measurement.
{"series": "Core levels after adsorption of HCOOH on bixbyite In₂O₃(111)", "what_changes": "how the surface is ended", "about": "These values are gathered from the members' own records, and the series may have further members that aren't given here. A pair of members is compared in the methods that have both. The methods disagree on it if two put it in opposite orders, each by more than any stated margin, and it's otherwise too close to tell if one is within that margin. Signs are counted likewise. A percentage is null where the mean size is within the margin. Agreement between methods doesn't show that they're right.", "quantities": [{"quantity": "O 1s binding energy from the clean face's vacuum level, in eV", "methods_and_checks": ["Plane-wave PAW DFT in VASP 6.6.1, as the difference of total energies with and without a core hole, corrected on a surface for the hole's periodic images. Each functional takes the same structure, which r²SCAN+rVV10 in our DFT code relaxed, mostly from a learned potential's proposal. Each element's binding energies are tied to one measured line, so the functionals' agreement on their size shows little, and it's their changes between members that test them. The runs have a frozen core, and on our test molecules r²SCAN's 2p shifts of Al, Si, P and S were on average 6 to 7% larger than all-electron PySCF's, by up to 0.6 eV, and some metals' were off by as large a share or more. A small shift whose initial- and final-state parts nearly cancel can be off by a larger one. A member with unlike atoms of an element gives the sort that its note names. Unless the quantity names an element, that atom can be of another element from one member to the next, as the one that binds comes first. Outside metals each face has its own zero, its vacuum level, so a change of binding energy between faces includes that of their potentials, and spectra wouldn't show it as it stands. Members can differ in their site and coverage, and their own records have the known errors."], "members": [{"member": "bare bixbyite In₂O₃(111)", "note": "1s of O in HCOOH, bonded to C, and to 2 In of the surface", "r²SCAN": 535.82, "HSE06": 535.75, "PBEsol": 536.01}, {"member": "hydroxylated bixbyite In₂O₃(111), with 3.4 bridging OH per nm²", "note": "1s of O in HCOOH, bonded to C, and to In of the surface", "r²SCAN": 535.09, "HSE06": 535.03, "PBEsol": 535.23}], "agreement": {"margin": 0.1, "all methods": {"on_each_member's_sign": {"agree": 2, "disagree": 0}, "on_each_pair's_order": {"agree": 1, "disagree": 0}}, "HSE06 against r²SCAN": {"on_each_member's_sign": {"agree": 2, "disagree": 0}, "on_each_pair's_order": {"agree": 1, "disagree": 0}, "mean_difference": -0.065, "mean_absolute_difference_as_percent_of_the_mean_size": 0.0, "mean_absolute_difference_in_changes_between_members_as_percent_of_their_mean_size": 1.4}, "PBEsol against r²SCAN": {"on_each_member's_sign": {"agree": 2, "disagree": 0}, "on_each_pair's_order": {"agree": 1, "disagree": 0}, "mean_difference": 0.165, "mean_absolute_difference_as_percent_of_the_mean_size": 0.0, "mean_absolute_difference_in_changes_between_members_as_percent_of_their_mean_size": 6.8}}}, {"quantity": "shift from free HCOOH's O bonded to C, in eV", "methods_and_checks": ["Plane-wave PAW DFT in VASP 6.6.1, as the difference of total energies with and without a core hole, corrected on a surface for the hole's periodic images. Each functional takes the same structure, which r²SCAN+rVV10 in our DFT code relaxed, mostly from a learned potential's proposal. Each element's binding energies are tied to one measured line, so the functionals' agreement on their size shows little, and it's their changes between members that test them. The runs have a frozen core, and on our test molecules r²SCAN's 2p shifts of Al, Si, P and S were on average 6 to 7% larger than all-electron PySCF's, by up to 0.6 eV, and some metals' were off by as large a share or more. A small shift whose initial- and final-state parts nearly cancel can be off by a larger one. A member with unlike atoms of an element gives the sort that its note names. Unless the quantity names an element, that atom can be of another element from one member to the next, as the one that binds comes first. Outside metals each face has its own zero, its vacuum level, so a change of binding energy between faces includes that of their potentials, and spectra wouldn't show it as it stands. Members can differ in their site and coverage, and their own records have the known errors."], "members": [{"member": "bare bixbyite In₂O₃(111)", "note": "1s of O in HCOOH, bonded to C, and to 2 In of the surface; counted from free HCOOH's O bonded to C", "HSE06": -3.12, "PBEsol": -2.95}, {"member": "hydroxylated bixbyite In₂O₃(111), with 3.4 bridging OH per nm²", "note": "1s of O in HCOOH, bonded to C, and to In of the surface; counted from free HCOOH's O bonded to C", "HSE06": -3.84, "PBEsol": -3.73}]}, {"quantity": "C 1s binding energy from the clean face's vacuum level, in eV", "methods_and_checks": ["Plane-wave PAW DFT in VASP 6.6.1, as the difference of total energies with and without a core hole, corrected on a surface for the hole's periodic images. Each functional takes the same structure, which r²SCAN+rVV10 in our DFT code relaxed, mostly from a learned potential's proposal. Each element's binding energies are tied to one measured line, so the functionals' agreement on their size shows little, and it's their changes between members that test them. The runs have a frozen core, and on our test molecules r²SCAN's 2p shifts of Al, Si, P and S were on average 6 to 7% larger than all-electron PySCF's, by up to 0.6 eV, and some metals' were off by as large a share or more. A small shift whose initial- and final-state parts nearly cancel can be off by a larger one. A member with unlike atoms of an element gives the sort that its note names. Unless the quantity names an element, that atom can be of another element from one member to the next, as the one that binds comes first. Outside metals each face has its own zero, its vacuum level, so a change of binding energy between faces includes that of their potentials, and spectra wouldn't show it as it stands. Members can differ in their site and coverage, and their own records have the known errors."], "members": [{"member": "bare bixbyite In₂O₃(111)", "note": "1s of C in HCOOH, bonded to H and 2 O, and to O of the surface", "r²SCAN": 293.29, "HSE06": 293.34, "PBEsol": 293.26}, {"member": "hydroxylated bixbyite In₂O₃(111), with 3.4 bridging OH per nm²", "note": "1s of C in HCOOH, bonded to H and 2 O, and to O of the surface", "r²SCAN": 292.91, "HSE06": 293.0, "PBEsol": 292.83}], "agreement": {"margin": 0.1, "all methods": {"on_each_member's_sign": {"agree": 2, "disagree": 0}, "on_each_pair's_order": {"agree": 1, "disagree": 0}}, "HSE06 against r²SCAN": {"on_each_member's_sign": {"agree": 2, "disagree": 0}, "on_each_pair's_order": {"agree": 1, "disagree": 0}, "mean_difference": 0.07, "mean_absolute_difference_as_percent_of_the_mean_size": 0.0, "mean_absolute_difference_in_changes_between_members_as_percent_of_their_mean_size": 10.5}, "PBEsol against r²SCAN": {"on_each_member's_sign": {"agree": 2, "disagree": 0}, "on_each_pair's_order": {"agree": 1, "disagree": 0}, "mean_difference": -0.055, "mean_absolute_difference_as_percent_of_the_mean_size": 0.0, "mean_absolute_difference_in_changes_between_members_as_percent_of_their_mean_size": 13.2}}}, {"quantity": "shift from free HCOOH's C bonded to H and 2 O, in eV", "methods_and_checks": ["Plane-wave PAW DFT in VASP 6.6.1, as the difference of total energies with and without a core hole, corrected on a surface for the hole's periodic images. Each functional takes the same structure, which r²SCAN+rVV10 in our DFT code relaxed, mostly from a learned potential's proposal. Each element's binding energies are tied to one measured line, so the functionals' agreement on their size shows little, and it's their changes between members that test them. The runs have a frozen core, and on our test molecules r²SCAN's 2p shifts of Al, Si, P and S were on average 6 to 7% larger than all-electron PySCF's, by up to 0.6 eV, and some metals' were off by as large a share or more. A small shift whose initial- and final-state parts nearly cancel can be off by a larger one. A member with unlike atoms of an element gives the sort that its note names. Unless the quantity names an element, that atom can be of another element from one member to the next, as the one that binds comes first. Outside metals each face has its own zero, its vacuum level, so a change of binding energy between faces includes that of their potentials, and spectra wouldn't show it as it stands. Members can differ in their site and coverage, and their own records have the known errors."], "members": [{"member": "bare bixbyite In₂O₃(111)", "note": "1s of C in HCOOH, bonded to H and 2 O, and to O of the surface; counted from free HCOOH's C bonded to H and 2 O", "r²SCAN": -2.44, "HSE06": -2.57, "PBEsol": -2.33}, {"member": "hydroxylated bixbyite In₂O₃(111), with 3.4 bridging OH per nm²", "note": "1s of C in HCOOH, bonded to H and 2 O, and to O of the surface; counted from free HCOOH's C bonded to H and 2 O", "r²SCAN": -2.82, "HSE06": -2.92, "PBEsol": -2.76}], "agreement": {"margin": 0.1, "all methods": {"on_each_member's_sign": {"agree": 2, "disagree": 0}, "on_each_pair's_order": {"agree": 1, "disagree": 0}}, "HSE06 against r²SCAN": {"on_each_member's_sign": {"agree": 2, "disagree": 0}, "on_each_pair's_order": {"agree": 1, "disagree": 0}, "mean_difference": -0.115, "mean_absolute_difference_as_percent_of_the_mean_size": 4.4, "mean_absolute_difference_in_changes_between_members_as_percent_of_their_mean_size": 7.9}, "PBEsol against r²SCAN": {"on_each_member's_sign": {"agree": 2, "disagree": 0}, "on_each_pair's_order": {"agree": 1, "disagree": 0}, "mean_difference": 0.085, "mean_absolute_difference_as_percent_of_the_mean_size": 3.2, "mean_absolute_difference_in_changes_between_members_as_percent_of_their_mean_size": 13.2}}}, {"quantity": "shift from free HCOOH's O bonded to H and C, in eV", "methods_and_checks": ["Plane-wave PAW DFT in VASP 6.6.1, as the difference of total energies with and without a core hole, corrected on a surface for the hole's periodic images. Each functional takes the same structure, which r²SCAN+rVV10 in our DFT code relaxed, mostly from a learned potential's proposal. Each element's binding energies are tied to one measured line, so the functionals' agreement on their size shows little, and it's their changes between members that test them. The runs have a frozen core, and on our test molecules r²SCAN's 2p shifts of Al, Si, P and S were on average 6 to 7% larger than all-electron PySCF's, by up to 0.6 eV, and some metals' were off by as large a share or more. A small shift whose initial- and final-state parts nearly cancel can be off by a larger one. A member with unlike atoms of an element gives the sort that its note names. Unless the quantity names an element, that atom can be of another element from one member to the next, as the one that binds comes first. Outside metals each face has its own zero, its vacuum level, so a change of binding energy between faces includes that of their potentials, and spectra wouldn't show it as it stands. Members can differ in their site and coverage, and their own records have the known errors."], "members": [{"member": "bare bixbyite In₂O₃(111)", "note": "1s of O in HCOOH, bonded to H and C; counted from free HCOOH's O bonded to H and C", "r²SCAN": -3.57, "HSE06": -3.62, "PBEsol": -3.51}, {"member": "hydroxylated bixbyite In₂O₃(111), with 3.4 bridging OH per nm²", "note": "1s of O in HCOOH, bonded to H and C, and to In of the surface; counted from free HCOOH's O bonded to H and C", "r²SCAN": -4.28, "HSE06": -4.3, "PBEsol": -4.25}], "agreement": {"margin": 0.1, "all methods": {"on_each_member's_sign": {"agree": 2, "disagree": 0}, "on_each_pair's_order": {"agree": 1, "disagree": 0}}, "HSE06 against r²SCAN": {"on_each_member's_sign": {"agree": 2, "disagree": 0}, "on_each_pair's_order": {"agree": 1, "disagree": 0}, "mean_difference": -0.035, "mean_absolute_difference_as_percent_of_the_mean_size": 0.9, "mean_absolute_difference_in_changes_between_members_as_percent_of_their_mean_size": 4.2}, "PBEsol against r²SCAN": {"on_each_member's_sign": {"agree": 2, "disagree": 0}, "on_each_pair's_order": {"agree": 1, "disagree": 0}, "mean_difference": 0.045, "mean_absolute_difference_as_percent_of_the_mean_size": 1.1, "mean_absolute_difference_in_changes_between_members_as_percent_of_their_mean_size": 4.2}}}, {"quantity": "shift from the substrate's own line, of a surface atom that the species has changed, in eV", "methods_and_checks": ["Plane-wave PAW DFT in VASP 6.6.1, as the difference of total energies with and without a core hole, corrected on a surface for the hole's periodic images. Each functional takes the same structure, which r²SCAN+rVV10 in our DFT code relaxed, mostly from a learned potential's proposal. Each element's binding energies are tied to one measured line, so the functionals' agreement on their size shows little, and it's their changes between members that test them. The runs have a frozen core, and on our test molecules r²SCAN's 2p shifts of Al, Si, P and S were on average 6 to 7% larger than all-electron PySCF's, by up to 0.6 eV, and some metals' were off by as large a share or more. A small shift whose initial- and final-state parts nearly cancel can be off by a larger one. A member with unlike atoms of an element gives the sort that its note names. Unless the quantity names an element, that atom can be of another element from one member to the next, as the one that binds comes first. Outside metals each face has its own zero, its vacuum level, so a change of binding energy between faces includes that of their potentials, and spectra wouldn't show it as it stands. Members can differ in their site and coverage, and their own records have the known errors."], "members": [{"member": "bare bixbyite In₂O₃(111)", "note": "3d5/2 of surface In bonded to 5 O, and to O of the species", "r²SCAN": -0.28, "HSE06": -0.31, "PBEsol": -0.22}, {"member": "hydroxylated bixbyite In₂O₃(111), with 3.4 bridging OH per nm²", "note": "3d5/2 of surface In bonded to 5 O, and to O of the species; the mean of 1 at 0.15 and 1 at 0.53 in r²SCAN", "r²SCAN": 0.34, "HSE06": 0.34, "PBEsol": 0.32}], "agreement": {"margin": 0.1, "all methods": {"on_each_member's_sign": {"agree": 2, "disagree": 0}, "on_each_pair's_order": {"agree": 1, "disagree": 0}}, "HSE06 against r²SCAN": {"on_each_member's_sign": {"agree": 2, "disagree": 0}, "on_each_pair's_order": {"agree": 1, "disagree": 0}, "mean_difference": -0.015, "mean_absolute_difference_as_percent_of_the_mean_size": 4.8, "mean_absolute_difference_in_changes_between_members_as_percent_of_their_mean_size": 4.8}, "PBEsol against r²SCAN": {"on_each_member's_sign": {"agree": 2, "disagree": 0}, "on_each_pair's_order": {"agree": 1, "disagree": 0}, "mean_difference": 0.02, "mean_absolute_difference_as_percent_of_the_mean_size": 12.9, "mean_absolute_difference_in_changes_between_members_as_percent_of_their_mean_size": 12.9}}}]}